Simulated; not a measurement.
{"formula": "Mn3Sn2Se2", "space_group": "R-3m", "property": "electric field gradients and quadrupole couplings", "method": {"name": "r²SCAN", "program": "dft", "known_error": "In our tests on 74 crystals, none a known magnet or with a U, 83 quadrupole couplings lay typically 10% from the measured ones, but small ones can be far off, and in four salts with nearly degenerate d orbitals Fe's Mössbauer splittings were mostly 1.6 to 3 times too large."}, "notes": ["The gradients are for atoms at rest. Vzz is the tensor's principal value of largest size. A coupling is the size of eQVzz/h, for the isotope's tabulated quadrupole moment Q (Stone, IAEA, INDC(NDS)-0833, 2021). A site's number counts its element's sites in the structure's order.", "Spin–orbit coupling is left out, which can move the gradients at and beside Sn. In our tests it moved some heavy elements' by next to nothing, and Bi's in Bi₂Se₃ by over half.", "The remaining notes are on the crystal's structure and ground state.", "r²SCAN can give a metal moments that are too large, or that the real one lacks, and can choose the wrong order.", "r²SCAN's large moments on Mn made several metals' volumes over 5% too large in our tests."], "caution": "Some of these results are doubtful; see the notes after them.", "structure": {"cell": {"a": 5.943, "c": 14.131}, "sites": [["Mn", "9d", 0.5, 0, 0.5], ["Sn", "3a", 0, 0, 0], ["Sn", "3b", 0, 0, 0.5], ["Se", "6c", 0, 0, 0.2886]], "relaxed_in": "r²SCAN", "starting_structure": "a calculated one from the Open Quantum Materials Database"}, "values": {"sites": {"Mn": {"Vzz_1e21_V_per_m2": -4.33, "asymmetry": 0.11, "Vzz_axis": "towards a neighbouring Se", "isotope": "55Mn", "quadrupole_coupling_size_MHz": 34.5, "highest_NQR_line_MHz": 10.3}, "Sn1": {"Vzz_1e21_V_per_m2": -26.6, "asymmetry": 0.04}, "Sn2": {"Vzz_1e21_V_per_m2": 41.9, "asymmetry": 0.11}, "Se": {"Vzz_1e21_V_per_m2": 2.78, "asymmetry": 0.69}}}, "ground_state": {"method": "r²SCAN", "program": "dft", "energy_above_hull_meV_per_atom": 238, "magnetic_order": "ferrimagnetic"}, "notes_on_the_results": {"notes": ["Among the atoms of Mn, Vzz lies along 3 different directions.", "By Löwdin's projections, Mn's d orbitals hold 5.61 electrons, and dxy + dx²−y² − (dxz + dyz)/2 − dz² is +0.03, with z along the axis of Vzz. These counts move charge from anions to cations, so they compare only between sites with like neighbours, and to about 0.03 electron. A positive imbalance makes Vzz more positive, but uneven p orbitals, which aren't counted, often outweigh it.", "At Sn1, Sn2 and Se, a coarser mesh of k-points may change the gradient by up to a quarter, or by 0.04 × 10²¹ V/m² where it is small.", "The gradients are those of the magnetic state, whose order, uneven filling of the orbitals or slight distortion can give a site a gradient or an asymmetry that the structure's symmetry forbids. Where it makes a site's atoms differ, the largest is given. Vzz runs from −4.33 to −3.85 at Mn. An NQR line leaves out the hyperfine field of that order, which would split it.", "The remaining notes are on the crystal's structure and ground state.", "In its magnetic order, a distortion strains the crystal by up to 0.8%, which is averaged out in the structure that is given."]}, "run_times": {"this_property": ["r²SCAN single point with electric field gradients, 2 runs (7 atoms, spin-polarised): 69 s (11×11×11 k-mesh) and 2.8 min (14×14×14 k-mesh) on 16 vCPUs (AMD EPYC).", "r²SCAN single point (7 atoms, 600 k-points, spin-polarised): 41 s on 16 vCPUs (AMD EPYC).", "Together these used 74 vCPU-minutes."]}}